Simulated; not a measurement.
{"formula": "Hf2ZrMo", "space_group": "P4/mmm", "property": "plasma frequency and Fermi velocity", "method": {"name": "r²SCAN", "program": "The DFT code and BoltzTraP2 26.3.1", "known_error": "In our tests on 28 metals, its plasma frequencies missed the measured ones by 13% in the median and were mostly too high, most of all in the magnets Fe and FeSn, at 1.7 and 2.6 times the measured."}, "notes": ["BoltzTraP2 interpolated the bands from 228 irreducible k-points. The sums over the Fermi surface are at 300 K, without spin–orbit coupling. The plasma frequency is Drude's, unscreened. All electrons are taken to have one mean free path λ, which isn't calculated. Correlations that make electrons heavier are left out."], "structure": {"cell": {"a": 3.357, "c": 7.301}, "sites": [["Hf", "2g", 0, 0, 0.2871], ["Zr", "1c", 0.5, 0.5, 0], ["Mo", "1d", 0.5, 0.5, 0.5]], "relaxed_in": "r²SCAN", "starting_structure": "a calculated one from the Alexandria database"}, "values": {"plasma_frequency_eV": 5.21, "rms_fermi_velocity_1e5_m_per_s": 3.77, "resistivity_times_mean_free_path_1e-16_ohm_m2": 7.24, "lowest_plasma_frequency_eV": 3.92, "highest_plasma_frequency_eV": 5.75, "resistivity_times_mean_free_path_along_best_axis_1e-16_ohm_m2": 5.85, "resistivity_times_mean_free_path_along_worst_axis_1e-16_ohm_m2": 13.8}, "ground_state": {"method": "r²SCAN", "program": "dft", "energy_above_hull_meV_per_atom": 99, "magnetic_order": "none"}, "notes_on_the_results": {"notes": ["The plasma frequency is 5.75 eV in the ab plane and 3.92 along c, with a root mean square of 5.21. On their own k-mesh, these sums have 1.51 states per eV and atom at the Fermi level.", "The resistivity times λ is 5.85 × 10⁻¹⁶ Ω m² in the ab plane and 13.8 along c, with a harmonic mean of 7.24."]}, "run_times": {"this_property": ["r²SCAN single point with band energies, 3 runs (4 atoms, 576 k-points): from 11 s (bands at 105 k-points) to 18 s (bands at 320 k-points) on 4 vCPUs, summing to 44 s.", "BoltzTraP2, band interpolation and Boltzmann transport, 2 runs (4 atoms): 6 s (6 bands, 105 irreducible k-points) and 9 s (7 bands, 228 irreducible k-points) on 4 vCPUs (AMD EPYC).", "Together these used 3.9 vCPU-minutes."]}}